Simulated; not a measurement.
{"formula": "SnO", "space_group": "P4/nmm", "property": "surface energy and work function", "of": {"face": "(0 0 1)", "termination": "Sn, with 2 O at 1.14 Å beneath it as cut"}, "method": {"name": "r²SCAN+rVV10 on a slab", "program": "dft", "known_error": "In our r²SCAN tests, work functions were 0.2 eV too low on average and up to 0.7 (37 faces of 16 crystals), and five elements' mean surface energies within 21% of measurement; compounds' are untested."}, "notes": ["The surface stress is rough: in our test on one face of a metal, it went from 0.8 to 1.9 N/m with the mesh and the thickness.", "Layers, chains or molecules can stay where the learned potential left them, with forces under the limit, so the outer atoms' moves are unsure.", "The cut breaks no bond between nearest neighbours.", "The slab is bare and stoichiometric. A learned potential (PET-OMat) chose its cut and starting positions, from which r²SCAN+rVV10 relaxed it. A reconstruction may have been missed, and no other thickness was tried.", "The values leave out spin–orbit coupling."], "caution": "Some of these results are doubtful; see the notes after them.", "values": {"surface_energy_J_per_m2": 0.26, "cleavage_energy_meV_per_A2": 32.8, "work_function_eV": null, "tensile_surface_stress_averaged_over_directions_N_per_m": 0.5, "outer_atoms_move_out_from_slab_middle_A": {"Sn": 0.02}}, "structure": {"origin_choice": 2, "cell": {"a": 3.794, "c": 4.768}, "sites": [["Sn", "2c", 0.25, 0.25, 0.2403], ["O", "2a", 0.75, 0.25, 0]], "relaxed_in": "r²SCAN+rVV10", "starting_structure": "a measured one from the Crystallography Open Database", "slab": {"atoms": 12, "thickness_A": 14.3, "surface_cell": {"a": 3.79, "b": 3.79, "gamma": 90.0}}}, "ground_state": {"method": "r²SCAN+rVV10", "program": "dft", "energy_above_hull_meV_per_atom": 39, "magnetic_order": "none"}, "notes_on_the_results": {"notes": ["The crystal has next to no gap, but the slab has one of 0.60 eV, and its Fermi level is taken at the middle of that. So its levels are unreliable, and aren't given as values.", "The remaining notes are on the crystal's structure and ground state.", "Only estimates put some other structures of this formula higher, so one may still be lower. They rest partly on a stored DFT result in the DFT code's r²SCAN+rVV10, and partly on structures that a learned potential relaxed, and DFT didn't.", "The ground state's bands, in r²SCAN+rVV10, touch or overlap only slightly, and that functional can close a real gap."]}, "run_times": {"this_property": ["The learned potential PET-OMat, first guess at the structure, which DFT may not use (4 atoms): 10 s on 4 vCPUs (AMD EPYC).", "The learned potential PET-OMat, screening and relaxations of candidate slabs, 3 runs (at most 128 atoms): from 28 s (1 face) to 94 s (12 faces) on 16 vCPUs (AMD EPYC), summing to 2.5 min.", "r²SCAN+rVV10 relaxation in a fixed cell, 3 runs (cell with vacuum): from 16 s (12 atoms, 100 k-points, 4 steps) to 2.6 min (28 atoms, 30 k-points, 7 steps) on 16 vCPUs (AMD EPYC), summing to 5.2 min.", "r²SCAN+rVV10 single point, 4 runs: from 7 s (4 atoms, 3,150 k-points) to 18 s (4 atoms, 3,465 k-points) on 4 vCPUs (AMD EPYC), summing to 57 s.", "r²SCAN+rVV10 single point, 2 runs (28 atoms, cell with vacuum): 74 s (105 k-points) and 83 s (75 k-points) on 16 vCPUs (AMD EPYC).", "r²SCAN+rVV10 single point with band energies, 3 runs (cell with vacuum): from 13 s (12 atoms, 225 k-points, bands at 23 k-points) to 68 s (28 atoms, 75 k-points, bands at 21 k-points) on 16 vCPUs, summing to 2.1 min.", "Together these used 3.4 vCPU-hours.", "These runs were for 3 cuts of its faces together."]}}